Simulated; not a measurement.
{"formula": "AgCuCrF6", "space_group": "C2/c", "property": "band gap", "method": {"name": "HSE06, without phonons or spin–orbit coupling", "program": "dft", "known_error": "In our tests on 44 magnetic insulators of 3d metals, HSE06 missed the measured gap, mostly an edge of absorption, by 0.7 eV on average, and was usually too wide."}, "notes": ["Whether the gap is direct is judged in the zone of the magnetic cell, which is twice as large as the crystal's primitive cell and folds its bands.", "Excitations within a partly filled d shell can absorb light far below this gap.", "The remaining notes are on the crystal's structure and ground state.", "r²SCAN+U can choose the wrong magnetic order, or give one to a crystal that really has none."], "structure": {"cell": {"a": 5.418, "b": 8.833, "c": 10.276, "beta": 91.46}, "sites": [["Ag", "4a", 0, 0, 0], ["Cu", "4e", 0, 0.3308, 0.25], ["Cr", "4e", 0, 0.6667, 0.25], ["F", "8f", 0.1281, 0.4981, 0.3534], ["F", "8f", 0.1485, 0.1889, 0.8613], ["F", "8f", 0.1936, 0.1778, 0.342]], "relaxed_in": "r²SCAN+U (U = 1 eV on Cr)", "starting_structure": "a calculated one from the Alexandria database"}, "values": {"band_gap_eV": 3.23, "gap_type": "indirect", "least_direct_gap_eV": 3.28, "sizes_of_the_largest_moments_within_atomic_spheres_μB": {"Cr": 2.4, "Cu": 0.83}}, "ground_state": {"method": "r²SCAN+U", "program": "dft", "energy_above_hull_meV_per_atom": 34, "band_gap_eV": 0.86, "magnetic_order": "antiferromagnetic"}, "notes_on_the_results": {"notes": ["The remaining notes are on the crystal's structure and ground state.", "The crystal's relaxation began in space group P-31c with 18 atoms in the primitive cell, and didn't keep that symmetry."]}, "run_times": {"this_property": ["HSE06 single point with band energies (36 atoms, 16 k-points, bands at 4 k-points, spin-polarised): 83 s on 32 vCPUs (AMD EPYC)."]}}